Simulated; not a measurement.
{"formula": "Ba2Ta6O15(TeO3)2", "space_group": "C2/m", "property": "surface energy and band edges", "of": {"face": "(2 0 -1)", "termination": "half a plane of O, with 3 O at 0.72 Å beneath it as cut"}, "method": {"name": "r²SCAN on a slab, with HSE06 for the band edges that are marked so", "program": "dft", "known_error": "In our tests on ten faces, ionisation energies were on average 0.4 eV off in HSE06 and 0.8 in r²SCAN, and up to 1.1 and 1.7 too low (MgO), and seven faces' affinities 0.3 and 0.4 eV off on average, and up to 0.9 and 1.2; the surface energy is untested."}, "notes": ["The band edges are the crystal's own, and leave out the face's states in the gap.", "The cut leaves half of one plane on each side, and a face that ends in a whole plane can have very different values.", "The slab is bare and stoichiometric. A learned potential (PET-OMat) chose its cut and starting positions, from which r²SCAN relaxed it, with its middle held. A reconstruction may have been missed.", "The values leave out spin–orbit coupling.", "The remaining notes are on the crystal's structure and ground state.", "In a wide-gap oxide of Ti, V, Nb, Ta, Mo or W, the gap in r²SCAN is typically 0 to 15% below the measured edge of absorption, by our tests."], "caution": "Some of these results are doubtful; see the notes after them.", "structure": {"cell": {"a": 16.751, "b": 5.694, "c": 9.613, "beta": 96.77}, "sites": [["Ba", "4i", 0.1372, 0, 0.5283], ["Ta", "4i", 0.0996, 0, 0.9192], ["Ta", "4i", 0.3236, 0, 0.8264], ["Ta", "4i", 0.4793, 0, 0.3355], ["Te", "4i", 0.2748, 0, 0.2481], ["O", "2a", 0, 0, 0], ["O", "4h", 0, 0.2791, 0.5], ["O", "4i", 0.2093, 0, 0.8479], ["O", "4i", 0.358, 0, 0.3975], ["O", "4i", 0.4181, 0, 0.721], ["O", "8j", 0.066, 0.2412, 0.7792], ["O", "8j", 0.1454, 0.2487, 0.0536], ["O", "8j", 0.218, 0.2404, 0.3307]], "relaxed_in": "r²SCAN", "starting_structure": "a measured one from the Crystallography Open Database", "slab": {"atoms": 186, "thickness_A": 20.0, "surface_cell": {"a": 5.69, "b": 23.96, "gamma": 90.0}}}, "values": {"surface_energy_J_per_m2": 0.86, "ionisation_energy_eV": 6.96, "electron_affinity_eV": 3.56, "ionisation_energy_hse06_eV": 7.7, "electron_affinity_hse06_eV": 3.3, "gap_at_face_eV": 3.21, "filled_surface_states_above_valence_top_eV": 0.19, "tensile_surface_stress_averaged_over_directions_N_per_m": 1.5, "outer_atoms_move_out_from_slab_middle_A": {"O": -0.22}}, "ground_state": {"method": "r²SCAN", "program": "dft", "energy_above_hull_meV_per_atom": 0, "magnetic_order": "none"}, "notes_on_the_results": {"notes": ["Relaxing moves Ba atoms by up to 2.0 Å, so the values are of a face that has rearranged, and may no longer end as it was cut.", "The cut breaks 5.9 Ba–O (2.81 Å) and 4.4 Ta–O (1.92 to 1.98 Å) bonds per nm², for the two new faces together.", "Another cut of this face gives 0.88 J/m²."]}, "run_times": {"this_property": ["The learned potential PET-OMat, first guess at the structure, which DFT may not use (31 atoms): 15 s on 4 vCPUs (AMD EPYC).", "The learned potential PET-OMat, screening and relaxations of candidate slabs, 4 runs: from 3.4 min (at most 128 atoms, 1 face) to 32 min (at most 128 atoms, 15 faces) on 16 vCPUs, summing to 45 min.", "r²SCAN relaxation in a fixed cell, 8 runs (cell with vacuum): from 56 s (62 atoms, 6 k-points, 10 steps) to 3.0 min (186 atoms, 3 k-points, 9 steps) on 16 vCPUs, summing to 14 min.", "r²SCAN single point, 13 runs: from 9 s (62 atoms, 6 k-points, cell with vacuum) to 78 s (124 atoms, 4 k-points, cell with vacuum) on 16 vCPUs, summing to 8.2 min.", "r²SCAN single point, 3 runs (31 atoms): from 45 s (36 k-points) to 48 s (32 k-points) on 4 vCPUs (Intel Xeon), summing to 2.3 min.", "r²SCAN single point with band energies, 4 runs (cell with vacuum): from 81 s (93 atoms, 12 k-points, bands at 29 k-points) to 5.5 min (155 atoms, 6 k-points, bands at 17 k-points) on 16 vCPUs, summing to 13 min.", "r²SCAN single point with band energies, 2 runs (31 atoms, bands at 1 k-point): 19 s (12 k-points) and 21 s (16 k-points) on 4 vCPUs (Intel Xeon).", "HSE06 single point with band energies (31 atoms, 12 k-points, bands at 5 k-points): 43 s on 16 vCPUs (Intel Xeon).", "HSE06 single point, 4 runs (cell with vacuum): from 80 s (62 atoms, 3 k-points) to 4.6 min (93 atoms, 4 k-points) on 16 vCPUs, summing to 12 min.", "Together these used 25 vCPU-hours.", "These runs were for 4 cuts of its faces together."]}}